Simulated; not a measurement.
{"formula": "YCrO3", "space_group": "Pnma", "property": "effective masses", "method": {"name": "r²SCAN+U without spin–orbit coupling or phonons, as the bare bands' conductivity masses, averaged over each edge's carriers at 300 K", "program": "The DFT code and BoltzTraP2 26.3.1"}, "notes": ["A carrier's mass is the harmonic mean over directions.", "The distance to the next band is the least at one k-point, among the states within 0.1 eV of the edge.", "The moments are held in their order, which a real crystal may have lost at 300 K. Another order, even of nearly the same energy, can halve or double a heavy mass.", "These masses can depend strongly on the U, and with the same U two codes differed by a quarter in one of our tests. Real carriers in such a crystal may hop as small polarons, which are left out.", "Coordinates of k are in the reciprocal axes of the conventional cell.", "The remaining notes are on the crystal's structure and ground state.", "In our tests on oxides, the gap in r²SCAN with a U missed measured ones by 0.5 eV on average, and was about as often too wide as too narrow.", "r²SCAN+U can choose the wrong magnetic order, or give one to a crystal that really has none."], "caution": "Some of these results are doubtful; see the notes after them.", "structure": {"cell": {"a": 5.532, "b": 7.548, "c": 5.246}, "sites": [["Y", "4c", 0.0671, 0.25, 0.4821], ["Cr", "4a", 0, 0, 0], ["O", "4c", 0.4638, 0.25, 0.6065], ["O", "8d", 0.1985, 0.5544, 0.6937]], "relaxed_in": "r²SCAN+U (U = 1 eV on Cr)", "starting_structure": "a calculated one from the Materials Project"}, "values": {"electron_mass_mₑ": 1.3, "electron_masses_by_direction_mₑ": {"along a": 1.2, "along c": 1.2, "along b": 1.7}, "electron_density_of_states_mass_mₑ": 4.2, "effective_density_of_conduction_states_at_300_K_per_cm3": 2.1e+20, "conduction_bottom_at": "Γ", "distance_to_the_next_conduction_band_of_its_spin_eV": 0.0, "hole_mass_mₑ": 3.8, "hole_masses_by_direction_mₑ": {"along a": 3.4, "along c": 4.0, "along b": 4.3}, "hole_density_of_states_mass_mₑ": 7.6, "effective_density_of_valence_states_at_300_K_per_cm3": 5.2e+20, "valence_top_at": "zone-boundary point k = (0.5, 0, 0.5)", "distance_to_the_next_valence_band_of_its_spin_eV": 0.0}, "ground_state": {"method": "r²SCAN+U", "program": "dft", "energy_above_hull_meV_per_atom": 0, "magnetic_order": "antiferromagnetic"}, "notes_on_the_results": {"notes": ["Two bands of one spin meet at the valence top."], "on_the_method": {"known_error": "We have no test on magnets or on bands as narrow as its holes', whose masses depend strongly on the functional and the U, and whose real carriers often hop as small polarons."}}, "run_times": {"this_property": ["r²SCAN+U single point with band energies, 7 runs (20 atoms, 200 k-points, spin-polarised): from 16 s (bands at 1 k-point) to 77 s (bands at 320 k-points) on 16 vCPUs (AMD EPYC), summing to 5.0 min.", "BoltzTraP2, band interpolation and Boltzmann transport (20 atoms, 18 bands, 630 irreducible k-points): 40 s on 4 vCPUs (AMD EPYC).", "Together these used 83 vCPU-minutes."]}}